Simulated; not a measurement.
{"formula": "BaZnTe2O7", "space_group": "Ama2", "property": "band gap", "method": {"name": "HSE06, without phonons or spin–orbit coupling, but for the values that name the coupling", "program": "dft", "known_error": "In our tests on 150 semiconductors to which it gave 1 to 4 eV, HSE06 missed the measured gap by 0.3 eV on average, and was up to about 1 eV too narrow in ionic ones."}, "notes": ["HSE06's band edges were sought on its k-mesh, at points where the ground state's bands lie at or near their edges, and where its own levels pointed to a narrower gap. So a place that symmetry doesn't fix is usually taken from those bands, and is only rough.", "The change that spin–orbit coupling makes to the gap is from HSE06 made self-consistent with it.", "Coordinates of k are in the reciprocal axes of the conventional cell."], "structure": {"cell": {"a": 5.56, "b": 15.405, "c": 7.323}, "sites": [["Ba", "4b", 0.25, 0.2105, 0], ["Zn", "4b", 0.25, 0.1152, 0.4838], ["Te", "4b", 0.25, 0.4223, 0.7385], ["Te", "4b", 0.25, 0.4266, 0.2547], ["O", "4a", 0, 0, 0.1287], ["O", "4b", 0.25, 0.3654, 0.4985], ["O", "4b", 0.25, 0.4841, 0.9669], ["O", "8c", 0.006, 0.1443, 0.6894], ["O", "8c", 0.0061, 0.3442, 0.8092]], "relaxed_in": "r²SCAN", "starting_structure": "a measured one from the Crystallography Open Database"}, "values": {"band_gap_eV": 3.58, "gap_type": "indirect, but nearly direct", "valence_top_at": "near k = (0, 0, 0.55)", "conduction_bottom_at": "near k = (0, 0, 0.33)", "least_direct_gap_eV": 3.59, "least_direct_gap_at": "zone-boundary point k = (0, 0.5, 0.5)", "band_gap_with_spin_orbit_eV": 3.58, "least_direct_gap_with_spin_orbit_eV": 3.6}, "ground_state": {"method": "r²SCAN", "program": "dft", "energy_above_hull_meV_per_atom": 0, "band_gap_eV": 2.44, "band_gap_with_spin_orbit_eV": 2.44, "magnetic_order": "none"}, "notes_on_the_results": {"notes": ["At their nearest, the two edges' k-points lie 0.19 Å⁻¹ apart."]}, "run_times": {"this_property": ["HSE06 single point with band energies, 2 runs (22 atoms): 41 s (3×3×3 k-mesh, bands at 3 k-points) and 51 s (36 k-points, bands at 2 k-points) on 16 vCPUs (AMD EPYC).", "HSE06+SOC single point with band energies (22 atoms, 3×3×3 k-mesh, bands at 3 k-points): 4.4 min on 16 vCPUs (AMD EPYC).", "Together these used 95 vCPU-minutes."]}}